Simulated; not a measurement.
{"formula": "Sr2MgNi4Sn3", "space_group": "P-4m2", "property": "electric field gradients and quadrupole couplings", "method": {"name": "r²SCAN", "program": "our DFT code", "known_error": "In our tests on 74 crystals, 83 quadrupole couplings of various elements lay typically 10% from the measured ones, and within 25% four times in five, though small ones can be far off."}, "notes": ["The gradients are for atoms at rest. Vzz is the tensor's principal value of largest size. A coupling is the size of eQVzz/h, for the isotope's tabulated quadrupole moment Q (Stone, IAEA, INDC(NDS)-0833, 2021). A site's number counts its element's sites in the structure's order.", "Spin–orbit coupling is left out, which can move the gradients at and beside Sn. In our tests it moved some heavy elements' by next to nothing, and Bi's in Bi₂Se₃ by over half."], "caution": "Some of these results are doubtful; see the notes after them.", "values": {"sites": {"Sr": {"Vzz_1e21_V_per_m2": 1.39, "asymmetry": 0.6, "isotope": "87Sr", "quadrupole_coupling_size_MHz": 10.2, "highest_NQR_line_MHz": 1.66}, "Mg": {"Vzz_1e21_V_per_m2": 1.01, "asymmetry": 0.0, "Vzz_axis": "along c", "isotope": "25Mg", "quadrupole_coupling_size_MHz": 4.86, "highest_NQR_line_MHz": 1.46}, "Ni1": {"Vzz_1e21_V_per_m2": 0.42, "asymmetry": 0.0, "isotope": "61Ni", "quadrupole_coupling_size_MHz": 1.64, "highest_NQR_line_MHz": 0.818}, "Ni2": {"Vzz_1e21_V_per_m2": 0.69, "asymmetry": 0.0, "isotope": "61Ni", "quadrupole_coupling_size_MHz": 2.71, "highest_NQR_line_MHz": 1.35}, "Ni3": {"Vzz_1e21_V_per_m2": -2.2, "asymmetry": 1.0, "isotope": "61Ni", "quadrupole_coupling_size_MHz": 8.62, "highest_NQR_line_MHz": 4.97}, "Sn1": {"Vzz_1e21_V_per_m2": -2.76, "asymmetry": 0.0}, "Sn2": {"Vzz_1e21_V_per_m2": 0.43, "asymmetry": 0.84}}}, "structure": {"cell": {"a": 4.465, "c": 10.327}, "sites": [["Sr", "2g", 0, 0.5, 0.2593], ["Mg", "1a", 0, 0, 0], ["Ni", "1c", 0.5, 0.5, 0.5], ["Ni", "1d", 0, 0, 0.5], ["Ni", "2g", 0, 0.5, 0.8689], ["Sn", "1b", 0.5, 0.5, 0], ["Sn", "2g", 0, 0.5, 0.6199]], "relaxed_in": "r²SCAN", "starting_structure": "a calculated one from the Alexandria database"}, "ground_state": {"method": "r²SCAN", "program": "our DFT code", "energy_above_hull_meV_per_atom": 77, "magnetic_order": "none"}, "notes_on_the_results": {"notes": ["The gradient at Ni1, Ni2 and Ni3 is less sure than the known error says. In our repeats of gradients over 0.3 × 10²¹ V/m² that passed our other checks, our DFT code's and VASP's sizes differed by over a quarter at 17 of 48 sites of Ni and 12 of 44 of Ir, against 4% of all others.", "At Sr, Ni1, Ni2, Ni3, Sn1 and Sn2, a coarser mesh of k-points may change the gradient by up to a quarter, or by 0.04 × 10²¹ V/m² where it is small.", "Where the asymmetry is near 1, Vzz's sign and axis say little."]}, "run_times": {"this_property": ["Our DFT code, r²SCAN single point with electric field gradients, 2 runs (10 atoms): 24 s (968 k-points) and 39 s (1,960 k-points) on 16 vCPUs (AMD EPYC)."]}}